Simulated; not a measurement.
{"material": "amorphous Hf₀.₈Ti₀.₂O₂ on monolayer MoS₂", "family": "amorphous insulators on monolayer channels", "design": {"channel": "MoS2", "host": "Hf", "guest": "Ti", "share": 0.2, "nitrogen": 0}, "what": "one periodic stack of amorphous Hf₀.₈Ti₀.₂O₂ and monolayer MoS₂, with two interfaces", "formula": "Hf28Mo12Ti7H8O74S24", "method": "A stack is periodic, with one perfect trigonal prismatic sheet of 12 formula units between the two faces of a film of the insulator. The film was melted and quenched alone by the learned potential PET-MAD, with every mass set to 25 u, and four hydrogens on each face, which extra anions balance (two H₂O in an oxide). Restraints kept it within 21 Å, the anions apart, and each hydrogen on an anion near its face. That potential, with D3's dispersion, laid the sheet on the film and set the stack's height. Then r²SCAN+rVV10 relaxed its atoms for up to about eight steps at Γ, and r²SCAN at one other k-point lined up the sheet and the film's middle by the potentials at their atoms. The insulator's edges are medians over 6 cells of the glass alone, which PET-MAD quenched and r²SCAN relaxed. They are from PBE0 with 1/ε∞ of exact exchange, in one snapshot of PET-MAD's zero-point and 300 K vibrations. The sheet is cut from the 2H crystal, as r²SCAN+rVV10 relaxes that. Its edges are the free sheet's in HSE06, each moved as spin–orbit coupling moves r²SCAN's. The code is our DFT code, but for the crystal, the spin–orbit shifts and the glass's ε∞, which are VASP's.", "check_against_measurements": {"summary": "This method failed its check, against 20 barriers for holes by photoemission on MoS₂ and WS₂ of one or more layers. A change of insulator was 1.31 eV off (root mean square), where 0.5 was allowed and predicting no change gives 1.28. The values were 1.0 eV off, and the worst, one each of TiO₂ and ZnO, 2.5 eV. Three changes of channel on silica were 0.95 eV off, against 0.57. Six conduction edges by internal photoemission were from 0.4 eV too low to 1.4 eV too high. These figures are from before hydrogen was tethered to the anions in the melt. The channel's gap, which the barrier for electrons subtracts, is unchecked, as are the density, the permittivity and the bonds.", "properties": {}}, "caveats": ["The barriers rest on the dipoles of the film's faces, which the potential and the assumed amount of hydrogen set, and the standard errors leave that out. The potential feels no long-range field, and nothing keeps a film unpolarised. So a stack's barriers are for the film's middle, between faces whose own can differ by 2 eV. An insulator that is grown on a sheet may meet it quite differently, and its screening of the sheet's gap isn't included.", "A stack has a gap if r²SCAN gives it over 0.3 eV at its one k-point. The others are averaged in, and the mean is unsound if they are the majority.", "By our own rule, a cell is partly crystallised if its cations' strongest Bragg peak is over half a perfect crystal's. Glassy ones have 0.15 to 0.4 of it, and some lie between.", "The hybrid's gaps of these glasses can miss those of real films by about 2 eV either way. Silica's is 9.9 eV against a measured 8.9 (Afanas'ev and Stesmans, 2000).", "The quick quench leaves defects in some films, such as molecules of water, or silicon with under four anions."], "against_photoemission": "This very pair wasn't compared. In the check's HfO₂ on multilayer MoS₂, the barrier for holes is 0.19 eV above the median of 2 series of measurements (whose values span 0.2 eV). This design may miss by another amount.", "this_stack": {"electron_barrier_ev": 1.505, "hole_barrier_ev": 1.999, "r2scan_gap_at_one_k_point_ev": 2.145}, "mean_of_all_stacks": {"electron_barrier_ev": 1.716, "hole_barrier_ev": 1.788, "percent_with_a_gap": 100.0}, "partly_crystallised": false, "strongest_bragg_peak_of_the_cations": 0.23, "closest_pair_across_without_hydrogen": {"atoms": "S–O", "angstrom": 2.96}, "hydrogens_on_no_anion": 0, "quench_ps": 13.8, "structure_from_learned_potential": {"lattice_angstrom": [[11.0, 0.0, 0.0], [-5.5, 9.526, 0.0], [0.0, 0.0, 25.571]], "sites_fractional": [["Mo", 0.1652, 0.687, 0.0639], ["S", 0.8341, 0.3551, 0.0031], ["S", 0.832, 0.3538, 0.1246], ["Mo", 0.3317, 0.0209, 0.0628], ["S", 0.9996, 0.688, 0.0032], ["S", 0.9997, 0.6886, 0.1248], ["Mo", 0.1652, 0.1877, 0.0635], ["S", 0.8327, 0.8546, 0.0032], ["S", 0.8331, 0.8552, 0.1248], ["Mo", 0.3323, 0.5212, 0.0639], ["S", 0.999, 0.188, 0.003], ["S", 0.9994, 0.1875, 0.1247], ["Mo", 0.4989, 0.8536, 0.0637], ["S", 0.1655, 0.5207, 0.0033], ["S", 0.1659, 0.5212, 0.1248], ["Mo", 0.4984, 0.3557, 0.0625], ["S", 0.1644, 0.0207, 0.0025], ["S", 0.1662, 0.0216, 0.1242], ["Mo", 0.6661, 0.6892, 0.0641], ["S", 0.3309, 0.3549, 0.0025], ["S", 0.3325, 0.3544, 0.1241], ["Mo", 0.8333, 0.021, 0.0638], ["S", 0.4991, 0.6873, 0.0032], ["S", 0.4988, 0.688, 0.1249], ["Mo", 0.6662, 0.1881, 0.0631], ["S", 0.3318, 0.853, 0.0027], ["S", 0.3319, 0.8552, 0.124], ["Mo", 0.8338, 0.5217, 0.064], ["S", 0.4994, 0.1881, 0.0019], ["S", 0.4987, 0.1909, 0.1221], ["Mo", 0.9988, 0.8542, 0.0638], ["S", 0.6678, 0.5237, 0.0036], ["S", 0.6652, 0.521, 0.1241], ["Mo", 0.9996, 0.3541, 0.0641], ["S", 0.6663, 0.0204, 0.0028], ["S", 0.666, 0.0215, 0.1241], ["O", 0.3347, 0.7652, 0.2562], ["Hf", 0.1743, 0.6678, 0.7365], ["Ti", 0.8001, 0.3815, 0.4432], ["O", 0.6681, 0.4886, 0.8805], ["O", 0.731, 0.3597, 0.6688], ["O", 0.4514, 0.4575, 0.6751], ["O", 0.8587, 0.0892, 0.5449], ["O", 0.0494, 0.2483, 0.634], ["O", 0.8662, 0.3431, 0.3031], ["O", 0.0857, 0.3588, 0.5294], ["O", 0.9529, 0.4842, 0.3961], ["Hf", 0.7511, 0.6172, 0.4957], ["O", 0.1858, 0.0655, 0.6606], ["Hf", 0.0506, 0.7167, 0.4259], ["O", 0.3667, 0.1043, 0.4629], ["O", 0.9031, 0.5674, 0.4773], ["O", 0.132, 0.9511, 0.4043], ["Hf", 0.3422, 0.0298, 0.3863], ["Hf", 0.743, 0.0061, 0.6892], ["O", 0.142, 0.3707, 0.402], ["O", 0.4979, 0.7555, 0.3693], ["O", 0.5295, 0.8539, 0.6758], ["O", 0.7974, 0.2228, 0.4612], ["Hf", 0.6302, 0.2065, 0.6086], ["O", 0.8814, 0.9508, 0.6565], ["Hf", 0.8437, 0.497, 0.3316], ["O", 0.0913, 0.5631, 0.6016], ["O", 0.7592, 0.8404, 0.3558], ["Ti", 0.6034, 0.67, 0.3349], ["O", 0.5185, 0.493, 0.5311], ["O", 0.3242, 0.5663, 0.4674], ["O", 0.9513, 0.7335, 0.6536], ["O", 0.3032, 0.6108, 0.6918], ["O", 0.6956, 0.8258, 0.7431], ["O", 0.2499, 0.8072, 0.6663], ["O", 0.4564, 0.5536, 0.7692], ["O", 0.3797, 0.3486, 0.4501], ["O", 0.1606, 0.5507, 0.7947], ["Hf", 0.5078, 0.671, 0.5059], ["O", 0.2267, 0.7249, 0.3893], ["O", 0.439, 0.625, 0.5889], ["O", 0.5664, 0.6862, 0.268], ["O", 0.6325, 0.0936, 0.7281], ["O", 0.7398, 0.1131, 0.6299], ["O", 0.4332, 0.5048, 0.3602], ["O", 0.5932, 0.1178, 0.5338], ["O", 0.8809, 0.1085, 0.3668], ["O", 0.5974, 0.0083, 0.3089], ["Hf", 0.5077, 0.662, 0.7032], ["O", 0.6932, 0.3507, 0.3833], ["O", 0.7581, 0.9577, 0.4466], ["O", 0.6817, 0.5493, 0.3383], ["Hf", 0.8637, 0.8127, 0.6003], ["Hf", 0.3024, 0.5778, 0.387], ["O", 0.4988, 0.3188, 0.776], ["O", 0.7912, 0.3638, 0.7942], ["O", 0.9927, 0.9749, 0.7483], ["Hf", 0.4063, 0.9487, 0.5045], ["O", 0.9842, 0.506, 0.702], ["O", 0.1756, 0.5295, 0.3217], ["Hf", 0.5662, 0.5205, 0.6071], ["O", 0.0528, 0.9043, 0.5645], ["Hf", 0.8255, 0.3099, 0.7274], ["Hf", 0.5273, 0.3997, 0.3943], ["O", 0.8394, 0.3503, 0.5811], ["Ti", 0.9599, 0.2661, 0.5795], ["Hf", 0.9088, 0.526, 0.6285], ["O", 0.4459, 0.0684, 0.6497], ["Ti", 0.4428, 0.9487, 0.2704], ["O", 0.639, 0.3965, 0.4719], ["O", 0.3489, 0.8566, 0.7597], ["O", 0.0584, 0.1098, 0.4565], ["O", 0.9875, 0.6025, 0.2628], ["O", 0.2378, 0.2119, 0.5276], ["O", 0.3305, 0.8334, 0.5705], ["Hf", 0.2381, 0.9532, 0.6184], ["O", 0.4166, 0.2165, 0.3598], ["Hf", 0.1708, 0.707, 0.3085], ["O", 0.9956, 0.7037, 0.3485], ["Hf", 0.885, 0.7854, 0.7224], ["Hf", 0.2899, 0.6734, 0.616], ["O", 0.7811, 0.586, 0.5809], ["O", 0.0554, 0.766, 0.7556], ["O", 0.9183, 0.8035, 0.4579], ["Hf", 0.4421, 0.2742, 0.516], ["O", 0.682, 0.6913, 0.6565], ["Hf", 0.1511, 0.0063, 0.4949], ["O", 0.2113, 0.2743, 0.7452], ["Hf", 0.6805, 0.4546, 0.8083], ["Hf", 0.1879, 0.3236, 0.4736], ["O", 0.9018, 0.175, 0.7249], ["Ti", 0.4526, 0.9569, 0.7061], ["Hf", 0.6462, 0.9598, 0.3773], ["O", 0.5342, 0.3233, 0.5908], ["O", 0.5423, 0.8697, 0.5054], ["O", 0.6185, 0.6349, 0.4475], ["O", 0.4852, 0.0711, 0.2169], ["Ti", 0.3956, 0.3796, 0.7429], ["Ti", 0.726, 0.0564, 0.4998], ["O", 0.7189, 0.7579, 0.5431], ["O", 0.196, 0.8394, 0.4812], ["O", 0.3318, 0.0596, 0.5523], ["Hf", 0.073, 0.1364, 0.696], ["O", 0.0926, 0.2448, 0.2855], ["O", 0.2989, 0.932, 0.3144], ["O", 0.4975, 0.9898, 0.4182], ["O", 0.7626, 0.624, 0.7665], ["Hf", 0.9218, 0.9604, 0.4062], ["Hf", 0.005, 0.3046, 0.3373], ["H", 0.1802, 0.3058, 0.2686], ["H", 0.9847, 0.5402, 0.2357], ["H", 0.4878, 0.6968, 0.2569], ["H", 0.5706, 0.1602, 0.2192], ["H", 0.2057, 0.5004, 0.8062], ["H", 0.1151, 0.8573, 0.7708], ["H", 0.6664, 0.507, 0.917], ["H", 0.6925, 0.8293, 0.7806]]}, "structure_after_r2scan": {"lattice_angstrom": [[11.0, 0.0, 0.0], [-5.5, 9.526, 0.0], [0.0, 0.0, 25.571]], "sites_fractional": [["Mo", 0.1433, 0.7413, 0.069], ["S", 0.8106, 0.4083, 0.0082], ["S", 0.8103, 0.4083, 0.1305], ["Mo", 0.3104, 0.0751, 0.0692], ["S", 0.9769, 0.7416, 0.0081], ["S", 0.9771, 0.7417, 0.1303], ["Mo", 0.1438, 0.2419, 0.0693], ["S", 0.8108, 0.9084, 0.008], ["S", 0.8105, 0.9086, 0.1303], ["Mo", 0.3105, 0.5752, 0.0695], ["S", 0.9777, 0.2421, 0.008], ["S", 0.977, 0.2414, 0.1304], ["Mo", 0.4769, 0.9083, 0.0693], ["S", 0.1438, 0.5747, 0.0082], ["S", 0.1435, 0.575, 0.1305], ["Mo", 0.477, 0.4086, 0.0689], ["S", 0.1438, 0.0751, 0.0082], ["S", 0.1438, 0.0751, 0.1304], ["Mo", 0.644, 0.7422, 0.0691], ["S", 0.3101, 0.4088, 0.0082], ["S", 0.3107, 0.4084, 0.1304], ["Mo", 0.811, 0.0752, 0.0688], ["S", 0.4768, 0.7417, 0.0083], ["S", 0.4777, 0.742, 0.1305], ["Mo", 0.6436, 0.2417, 0.0691], ["S", 0.3103, 0.9083, 0.0081], ["S", 0.3091, 0.9073, 0.1299], ["Mo", 0.8106, 0.5751, 0.0693], ["S", 0.477, 0.2416, 0.0079], ["S", 0.477, 0.243, 0.1298], ["Mo", 0.9771, 0.9083, 0.0692], ["S", 0.6442, 0.5754, 0.0081], ["S", 0.6437, 0.5752, 0.1302], ["Mo", 0.9771, 0.4081, 0.0693], ["S", 0.6436, 0.075, 0.008], ["S", 0.6452, 0.075, 0.1297], ["O", 0.3386, 0.7561, 0.253], ["Hf", 0.1839, 0.6525, 0.7344], ["Ti", 0.8064, 0.3588, 0.4383], ["O", 0.6751, 0.4725, 0.8801], ["O", 0.741, 0.3431, 0.6674], ["O", 0.4625, 0.4412, 0.6731], ["O", 0.8633, 0.0642, 0.5427], ["O", 0.0564, 0.2291, 0.6318], ["O", 0.8677, 0.3229, 0.296], ["O", 0.0857, 0.3362, 0.527], ["O", 0.9511, 0.4338, 0.3883], ["Hf", 0.7598, 0.597, 0.4931], ["O", 0.1953, 0.0493, 0.659], ["Hf", 0.0635, 0.7112, 0.424], ["O", 0.3727, 0.088, 0.4613], ["O", 0.9101, 0.5494, 0.4679], ["O", 0.1392, 0.9315, 0.4029], ["Hf", 0.3512, 0.0175, 0.3849], ["Hf", 0.7532, 0.9916, 0.687], ["O", 0.1494, 0.3533, 0.4001], ["O", 0.503, 0.7379, 0.3668], ["O", 0.5392, 0.8391, 0.6734], ["O", 0.7978, 0.1991, 0.4598], ["Hf", 0.6393, 0.1903, 0.6074], ["O", 0.8894, 0.9332, 0.6545], ["Hf", 0.8456, 0.4731, 0.3273], ["O", 0.102, 0.552, 0.5995], ["O", 0.7642, 0.8236, 0.3537], ["Ti", 0.6086, 0.6535, 0.3318], ["O", 0.5251, 0.4748, 0.5293], ["O", 0.3327, 0.5479, 0.466], ["O", 0.9591, 0.716, 0.6515], ["O", 0.3124, 0.5957, 0.6895], ["O", 0.704, 0.8094, 0.7404], ["O", 0.2607, 0.7924, 0.6651], ["O", 0.4667, 0.5388, 0.7663], ["O", 0.3864, 0.3311, 0.4484], ["O", 0.1775, 0.546, 0.7946], ["Hf", 0.5167, 0.6533, 0.5041], ["O", 0.2307, 0.7039, 0.3886], ["O", 0.4485, 0.6096, 0.5873], ["O", 0.5711, 0.6733, 0.2651], ["O", 0.6427, 0.0801, 0.7253], ["O", 0.7519, 0.0971, 0.6268], ["O", 0.4407, 0.4894, 0.3584], ["O", 0.5996, 0.0991, 0.5334], ["O", 0.8779, 0.0911, 0.3665], ["O", 0.5969, 0.993, 0.3073], ["Hf", 0.5166, 0.6451, 0.7004], ["O", 0.6953, 0.3327, 0.3802], ["O", 0.758, 0.9341, 0.445], ["O", 0.6867, 0.5324, 0.3353], ["Hf", 0.8716, 0.7961, 0.5982], ["Hf", 0.3072, 0.559, 0.3852], ["O", 0.5122, 0.305, 0.7744], ["O", 0.8027, 0.3505, 0.7932], ["O", 0.9997, 0.9584, 0.7461], ["Hf", 0.413, 0.9334, 0.5033], ["O", 0.9952, 0.488, 0.7003], ["O", 0.1832, 0.5135, 0.3193], ["Hf", 0.5766, 0.5034, 0.6047], ["O", 0.0618, 0.8894, 0.5635], ["Hf", 0.8346, 0.2938, 0.7264], ["Hf", 0.5341, 0.3859, 0.3925], ["O", 0.849, 0.3339, 0.5796], ["Ti", 0.9617, 0.2412, 0.5779], ["Hf", 0.9188, 0.5091, 0.6271], ["O", 0.4548, 0.0524, 0.6474], ["Ti", 0.4435, 0.9398, 0.2685], ["O", 0.6464, 0.3774, 0.4701], ["O", 0.3588, 0.8413, 0.7578], ["O", 0.0656, 0.0937, 0.4538], ["O", 0.9949, 0.5857, 0.2605], ["O", 0.2444, 0.1963, 0.5259], ["O", 0.3385, 0.8203, 0.5695], ["Hf", 0.2472, 0.9373, 0.6166], ["O", 0.4215, 0.2021, 0.3581], ["Hf", 0.1764, 0.6879, 0.3063], ["O", 0.9979, 0.6753, 0.3483], ["Hf", 0.8928, 0.7692, 0.7201], ["Hf", 0.3004, 0.6599, 0.6142], ["O", 0.792, 0.5688, 0.5776], ["O", 0.0634, 0.7495, 0.7527], ["O", 0.9257, 0.7897, 0.4576], ["Hf", 0.4496, 0.2576, 0.5141], ["O", 0.6922, 0.6741, 0.6542], ["Hf", 0.157, 0.9918, 0.4941], ["O", 0.223, 0.2575, 0.743], ["Hf", 0.6915, 0.4403, 0.8077], ["Hf", 0.1946, 0.3078, 0.4717], ["O", 0.9113, 0.1591, 0.7229], ["Ti", 0.4612, 0.9407, 0.7042], ["Hf", 0.6491, 0.9425, 0.3746], ["O", 0.5451, 0.307, 0.5887], ["O", 0.5454, 0.85, 0.5043], ["O", 0.6263, 0.6141, 0.4454], ["O", 0.4757, 0.0768, 0.2211], ["Ti", 0.4073, 0.364, 0.7411], ["Ti", 0.7289, 0.0345, 0.4985], ["O", 0.7248, 0.7372, 0.5413], ["O", 0.2034, 0.8252, 0.481], ["O", 0.3389, 0.0453, 0.5507], ["Hf", 0.0827, 0.1201, 0.6946], ["O", 0.0942, 0.2253, 0.2883], ["O", 0.3007, 0.9126, 0.3149], ["O", 0.5034, 0.9738, 0.4167], ["O", 0.7727, 0.6071, 0.7649], ["Hf", 0.9226, 0.9431, 0.4057], ["Hf", 0.003, 0.2889, 0.3373], ["H", 0.1829, 0.2691, 0.2705], ["H", 0.9916, 0.5213, 0.2341], ["H", 0.4909, 0.6808, 0.2535], ["H", 0.5624, 0.1651, 0.2237], ["H", 0.2263, 0.5105, 0.8148], ["H", 0.1191, 0.8361, 0.7718], ["H", 0.67, 0.4999, 0.9152], ["H", 0.701, 0.8146, 0.778]]}, "definitions": "The barrier for holes is the channel's valence edge less the insulator's, and that for electrons is the insulator's conduction edge less the channel's. By our own rule, the glass's valence edge passes over one filled level for every 20 anions, which in oxides usually puts it 0.2 to 0.7 eV under the highest, and with nitrogen can put it further. Its conduction edge passes over up to as many empty levels that are spread over fewer than ten atoms.", "run_times": ["r²SCAN and HSE06 on the channel in our DFT code, 2 runs (3 to 12 atoms): 8 to 30 s each on 16 vCPUs (AMD EPYC, Intel Xeon).", "melt, quench and vibrations of the glass with PET-MAD, 6 runs (105 atoms): 1,038 to 2,885 s each on 4 vCPUs (AMD EPYC, Intel Xeon).", "r²SCAN relaxation of the glass in our DFT code, 6 runs (105 atoms): 262 to 854 s each on 16 vCPUs (AMD EPYC, Intel Xeon).", "levels of the glass in our DFT code, once with HSE06 and twice with dielectric-dependent PBE0, 6 runs (105 atoms): 416 to 771 s each on 16 vCPUs (AMD EPYC, Intel Xeon).", "melt and quench of the film with PET-MAD, 16 runs (117 atoms): 1,261 to 2,644 s each on 4 vCPUs (AMD EPYC).", "relaxation of the sheet on the film with PET-MAD and D3, 16 runs (153 atoms): 411 to 846 s each on 4 vCPUs (AMD EPYC).", "r²SCAN+rVV10 relaxation of the stack in our DFT code, 16 runs (153 atoms): 72 to 217 s each on 16 vCPUs (AMD EPYC, Intel Xeon)."]}